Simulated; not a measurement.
{"formula": "CsPuSbO6", "space_group": "Imma", "property": "magnetic ground state among collinear orders", "method": {"name": "r²SCAN", "program": "dft", "known_error": "On compounds of Ce, Yb and the actinides in our tests, it told rightly whether a magnet has a net moment or is an antiferromagnet in 29 of 41, and gave moments to 30 of 43 that have no magnetic order."}, "notes": ["The moments are spins alone, and a site's is that within a sphere whose radius is about 0.4 of its atom's shortest bond.", "A label such as O3 counts that element's sites, in the structure's order.", "The values with spin–orbit coupling rest on a further run, with no atom moved and the spins started along c. All the others leave it out. A small change in an actinide's spin doesn't show that the coupling matters little.", "A partly filled 5f shell has several states in r²SCAN, and a calculation can end in one that is up to 0.1 eV per atom above the lowest, with another gap and another ranking of the magnetic orders.", "The moments on plutonium are the spins alone, without the orbital moment, which opposes the spin and is usually as large or larger. The real moments on plutonium, and their order, may be quite different, or they may vanish.", "r²SCAN puts the filled 5f levels of plutonium too high and the empty ones too low, so the real gap may be much wider than r²SCAN's, as it was by 1.5 to 2 eV in our tests of three dioxides.", "The ground state's two gaps alone don't show whether spin–orbit coupling has inverted the bands.", "With spin–orbit coupling a gap in r²SCAN is usually too narrow, unless the bands are inverted, so it needn't be nearer the real one than the gap without."], "caution": "Some of these results are doubtful; see the notes after them.", "structure": {"cell": {"a": 7.283, "b": 7.791, "c": 10.726}, "sites": [["Cs", "4e", 0, 0.25, 0.6181], ["Pu", "4a", 0, 0, 0], ["Sb", "4c", 0.25, 0.25, 0.25], ["O", "4e", 0, 0.25, 0.3172], ["O", "4e", 0, 0.25, 0.9298], ["O", "16j", 0.1964, 0.066, 0.1262]], "relaxed_in": "r²SCAN", "starting_structure": "a calculated one from the Alexandria database"}, "values": {"magnetic_order": "antiferromagnetic", "kind_of_order_is_decided_in_this_method": true, "net_moment_μB_per_formula_unit": 0.0, "site_moments_μB": {"Pu": [2.04, -2.04], "O3": [0.07, -0.07]}, "with_spin_orbit": {"sizes_of_spin_moments_μB": {"Pu": 1.82}}, "without_it_on_the_same_k_points": {"sizes_of_spin_moments_μB": {"Pu": 2.04}}, "list_of_orders": [{"order": "the ground state's order (spins opposed in all of the Pu–Pu pairs at 3.90 Å and all at 6.48 Å)", "energy_meV_per_magnetic_atom": -9.2}, {"order": "spins opposed in all of the Pu–Pu pairs at 3.90 Å and half at 6.48 Å", "energy_meV_per_magnetic_atom": -8.0}, {"order": "spins opposed in all of the Pu–Pu pairs at 3.90 Å and none at 6.48 Å", "energy_meV_per_magnetic_atom": -7.7}, {"order": "spins opposed in half of the Pu–Pu pairs at 3.90 Å and half at 6.48 Å", "energy_meV_per_magnetic_atom": -4.3}, {"order": "parallel spins", "energy_meV_per_magnetic_atom": 0}]}, "ground_state": {"method": "r²SCAN", "program": "dft", "energy_above_hull_meV_per_atom": 40}, "notes_on_the_results": {"notes": ["By their coarse meshes of k-points, the list's energies can be several meV off.", "Spins are opposed in all of the Pu–Pu pairs at 3.90 Å. The spins form alternating (011) layers, 3.2 Å apart.", "This is the lowest state found from nine collinear starts. The list's distances and energies, per Pu, are from rougher runs with fewer k-points, on the structure relaxed from parallel spins. With the full k-points, and relaxed only where that promised a gain, this state lies 9.3 meV per Pu below parallel spins. Relaxing this order promised next to no gain, so its structure is the one to which the parallel start relaxed. The list leaves out further states, from −1.0 up. In the list, the state at 0 is a metal."]}}